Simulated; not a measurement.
{"formula": "Y2S3", "space_group": "P2_1/m", "property": "relaxed structure and ground state", "method": {"name": "vdW-DF3-opt2", "program": "VASP 6.6.1", "in_general": "The crystal is relaxed with density functional theory in VASP, a plane-wave PAW code, using vdW-DF3-opt2, a nonlocal van der Waals functional, with spin. DFT starts from a learned potential's guess (PET-MAD or PET-OMat) where that lies near the starting structure, and from the starting structure too where the guess goes far. A few collinear magnetic orders are tried wherever a moment survives, and the relaxation keeps the starting symmetry unless such an order lowers it. All this is at 0 K, for perfectly ordered crystals, without zero-point energy, spin–orbit coupling or a Hubbard U. VASP gives the energies, forces and stresses, and our own optimiser moves the atoms and the cell, with the stress corrected for the finite cutoff."}, "values": {"volume_Å3_per_atom": 23.4, "density_g_per_cm3": 3.89, "formation_energy_eV_per_atom": -2.224, "band_gap_eV": 1.4, "least_direct_gap_eV": 1.4, "magnetic_order": "none"}, "structure": {"cell": {"a": 10.147, "b": 3.997, "c": 17.509, "beta": 98.68}, "sites": [["Y", "2e", 0.0144, 0.25, 0.102], ["Y", "2e", 0.3101, 0.25, 0.4794], ["Y", "2e", 0.3122, 0.25, 0.7803], ["Y", "2e", 0.3749, 0.25, 0.0698], ["Y", "2e", 0.6701, 0.25, 0.7192], ["Y", "2e", 0.9503, 0.25, 0.3844], ["S", "2e", 0.1328, 0.25, 0.9677], ["S", "2e", 0.1791, 0.25, 0.3165], ["S", "2e", 0.2336, 0.25, 0.627], ["S", "2e", 0.4473, 0.25, 0.9251], ["S", "2e", 0.4933, 0.25, 0.232], ["S", "2e", 0.5482, 0.25, 0.5761], ["S", "2e", 0.7887, 0.25, 0.8701], ["S", "2e", 0.8635, 0.25, 0.2186], ["S", "2e", 0.8857, 0.25, 0.5335]], "relaxed_in": "vdW-DF3-opt2", "starting_structure": "a measured one from the Crystallography Open Database", "before_relaxation": {"space_group": "P2_1/m", "cell": {"a": 10.174, "b": 4.011, "c": 17.523, "beta": 98.6}, "sites": [["Y", "2e", 0.0132, 0.25, 0.102], ["Y", "2e", 0.3111, 0.25, 0.4797], ["Y", "2e", 0.3131, 0.25, 0.7798], ["Y", "2e", 0.375, 0.25, 0.0699], ["Y", "2e", 0.6711, 0.25, 0.719], ["Y", "2e", 0.9507, 0.25, 0.3847], ["S", "2e", 0.1337, 0.25, 0.9683], ["S", "2e", 0.1794, 0.25, 0.3155], ["S", "2e", 0.2326, 0.25, 0.6269], ["S", "2e", 0.4486, 0.25, 0.9243], ["S", "2e", 0.4923, 0.25, 0.232], ["S", "2e", 0.5495, 0.25, 0.5758], ["S", "2e", 0.7891, 0.25, 0.8698], ["S", "2e", 0.8629, 0.25, 0.2183], ["S", "2e", 0.8847, 0.25, 0.5333]]}}, "measured": ["Measured at 293 K: a = 10.174 Å, b = 4.011 Å, c = 17.523 Å and β = 98.60° (European Journal of Solid State and Inorganic Chemistry 29, 1015, 1992; COD 4030479). The relaxed volume is 0.7% smaller. In the measured cell, the relaxed fractional coordinates put every atom within 0.03 Å of its measured place."], "notes_on_the_results": {"notes": ["Relaxed Y₂S₃: space group P2_1/m, 30 atoms in the primitive cell, 23.40 Å³ per atom, 3.89 g/cm³", "Neighbours: Y1 and Y3 have 6 S at 2.68 to 2.84 Å [YS₆ octahedron, angles 76 to 109°]. Y2, Y4 and Y6 have 7 S at 2.69 to 2.96 Å. Y5 has 6 S at 2.62 to 2.81 Å [YS₆ octahedron, angles 84 to 98°]. S1, S2, S3 and S8 have 4 Y at 2.65 to 2.96 Å. S4 and S6 have 4 Y at 2.62 to 2.74 Å. S5 and S7 have 5 Y at 2.73 to 2.91 Å. S9 has 5 Y (1 at 2.79, 2 at 2.80 and 2 at 2.85 Å). The shortest Y–Y distance is 3.78 Å.", "Formation energy: −2.224 eV per atom, from hcp Y (space group P6_3/mmc) and orthorhombic S₈ (space group Fddd).", "Magnetism: no moments survive from a start with parallel spins.", "Band gap (vdW-DF3-opt2): 1.40 eV, direct, at Γ."]}, "run_times": {"this_calculation": ["VASP, vdW-DF3-opt2 single point, 2 runs (30 atoms): 4.4 min (8 k-points, spin-polarised, light settings) and 6.6 min (30 k-points) on 32 vCPUs (AMD EPYC).", "The learned potential PET-OMat, finite-difference Hessian to precondition DFT's relaxation, 2 runs (30 atoms): 13 to 17 s each on 4 vCPUs.", "VASP, vdW-DF3-opt2 relaxation, unconverged (30 atoms, 8 k-points, 26 steps): 65 min on 32 vCPUs (AMD EPYC).", "VASP, vdW-DF3-opt2 relaxation (30 atoms, 8 k-points, 17 steps): 75 min on 32 vCPUs (AMD EPYC).", "VASP, vdW-DF3-opt2 single point with band energies (30 atoms, 16 k-points, bands at 57 k-points): 15 min on 32 vCPUs (AMD EPYC).", "Together these used 88 vCPU-hours."]}}